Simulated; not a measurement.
{"formula": "HgCl2", "space_group": "Pnma", "property": "the gap in a hybrid made for molecules, with unscreened exchange at long range", "method": {"name": "a long-range corrected hybrid, starting from the crystal as relaxed in r²SCAN+rVV10", "program": "dft", "settings": {"hybrid": "CAM-B3LYP"}, "run_in": "CAM-B3LYP", "as_run": ["The DFT code calculated the crystal as relaxed in r²SCAN+rVV10, with no atom moved, in CAM-B3LYP, which has 19% exact exchange at short range and 65% at long range, with parameters fitted to molecules."], "in_general": "CAM-B3LYP (Yanai et al., 2004) and LC-ωPBE (Vydrov and Scuseria, 2006) lack a crystal's screening. Spin–orbit coupling and zero-point motion are left out. Allowing for those, in our tests CAM-B3LYP's gaps were 1 to 3 eV too wide in semiconductors and main-group oxides, and LC-ωPBE's 4 to 5, reaching 5 and 7 with partly filled d shells. CAM-B3LYP was within about 1 eV in alkali halides and alkaline-earth fluorides. The DFT code gives the levels and the moments. Our own scripts find the band edges, taking levels between the k-mesh's points from a like hybrid of shorter range."}, "notes": ["The DFT code calculated the crystal as relaxed in r²SCAN+rVV10, with no atom moved, in CAM-B3LYP, which has 19% exact exchange at short range and 65% at long range, with parameters fitted to molecules."], "structure": {"cell": {"a": 12.642, "b": 5.863, "c": 4.269}, "sites": [["Hg", "4c", 0.1249, 0.25, 0.0462], ["Cl", "4c", 0.2676, 0.25, 0.3831], ["Cl", "4c", 0.4833, 0.25, 0.7941]], "relaxed_in": "r²SCAN+rVV10", "starting_structure": "a measured one from the Crystallography Open Database"}, "values": {"band_gap_by_CAM-B3LYP_in_eV": 7.11}, "notes_on_the_results": {"notes": ["Band gap (CAM-B3LYP): 7.11 eV, direct, at Γ. r²SCAN+rVV10's own gap is 3.16 eV, and direct."]}, "run_times": {"this_calculation": ["CAM-B3LYP single point (12 atoms, 30 k-points): 28 s on 16 vCPUs (AMD EPYC).", "The DFT code, double-range-separated hybrid single point with band energies (12 atoms, 30 k-points, bands at 8 k-points): 63 s on 16 vCPUs (AMD EPYC).", "Together these used 24 vCPU-minutes."]}}